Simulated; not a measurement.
{"formula": "MgBi2", "space_group": "Cmcm", "property": "Bader charges", "method": {"name": "r²SCAN+rVV10, with Bader's analysis of the density", "program": "our DFT code", "known_error": "In our tests on over 100 crystals, our DFT code's and VASP's mean charges of an element differed by 0.01 e in the median, and by about 0.3 e at most, in perchlorates, where our DFT code's match a calculation with all the electrons."}, "notes": ["A Bader charge is not an oxidation state: in a salt it's usually smaller, and in an alloy it also counts how the atoms share the space.", "Our own script averages the atoms' charges, and gives any maximum of the density on a bond between two like atoms of a non-metal or metalloid to those atoms.", "Electrons between the atoms, as in an electride, count as an atom's unless the density has a maximum there.", "The values leave out spin–orbit coupling."], "caution": "The crystal's structure or ground state is in some doubt; see the notes after the results.", "structure": {"cell": {"a": 11.926, "b": 5.429, "c": 5.415}, "sites": [["Mg", "4c", 0, 0.1969, 0.25], ["Bi", "8g", 0.1306, 0.7016, 0.25]], "relaxed_in": "r²SCAN+rVV10", "starting_structure": "a calculated one from the Alexandria database"}, "values": {"mean_charges_e": {"Mg": 1.51, "Bi": -0.76}, "mean_basin_volumes_Å3": {"Mg": 7.7, "Bi": 40.0}}, "ground_state": {"method": "r²SCAN+rVV10", "program": "our DFT code", "energy_above_hull_meV_per_atom": 133, "magnetic_order": "none"}, "notes_on_the_results": {"notes": ["The remaining notes are on the crystal's structure and ground state.", "Another structure of this formula, one from the Materials Project in space group C2/m, lies 23 meV per atom below the crystal."]}, "run_times": {"this_property": ["Our DFT code, r²SCAN+rVV10 single point with Bader charges (6 atoms, 504 k-points): 31 s on 4 vCPUs (Intel Xeon)."]}}